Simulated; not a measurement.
{"material": "In₀.₁₂₅Al₀.₁₂₅Ga₀.₇₅N/Al₀.₀₆₂₅Ga₀.₉₃₇₅N on Al₀.₀₆₂₅Ga₀.₉₃₇₅N(0001)", "family": "junctions of wurtzite nitrides and oxides", "design": {"substrate": "Al0.0625Ga0.9375N", "face": "0001", "first": "In0.125Al0.125Ga0.75N", "second": "Al0.0625Ga0.9375N"}, "junction": "In₀.₁₂₅Al₀.₁₂₅Ga₀.₇₅N/Al₀.₀₆₂₅Ga₀.₉₃₇₅N on Al₀.₀₆₂₅Ga₀.₉₃₇₅N(0001)", "substrate": "Al0.0625Ga0.9375N", "face": "0001", "method": "VASP. Each layer is strained to the substrate's lattice and relaxed in r²SCAN+rVV10. Its band edges are HSE06's, plus the shift that spin–orbit coupling gives the valence edge in r²SCAN. A superlattice of the two, relaxed in r²SCAN, lines them up. An alloy's conduction edge is the centre of its lowest unfolded valley.", "check_against_measurements": {"summary": "Against ten measured wurtzite junctions, all with GaN or ZnO as one side, changes in the barrier for holes were worse than predicting none. That comes from ScAlN on GaN, which missed a second-hand value (Jin et al., 2020, as quoted by Lonergan et al., 2026) by 0.79 eV. Our DFT code gives the same barrier within 0.01, and the cause is unchecked. Scandium was left out of these rules after that was seen. The other nine missed by 0.07 on average, where their measured barriers average only 0.11 and none is over 0.25, so they miss the bar too. Of four barriers for electrons, two came out at about half the measured value, and one at over twice it. Larger barriers are unchecked, and the gaps weren't scored.", "properties": {"barrier for electrons": {"bar": "missed, with only four measured junctions against the six needed, which were 0.18 eV off on barriers that average 0.33", "least_change_taken_as_resolved": "0.35 eV"}, "barrier for holes": {"bar": "missed, with an error in a change of 0.25 eV, or 0.09 without one junction with scandium, where predicting no change has 0.17 and the bar is half of that", "least_change_taken_as_resolved": "0.35 eV"}}, "failed": {"barrier for holes, counting one junction with scandium, which was then left out of the family": "an error in a change of 0.25 eV, against a bar of 0.09 and 0.17 for predicting no change"}}, "limits": "The atoms are at rest and the interfaces abrupt. Each layer is taken as coherent and uniform, whether or not it could be grown so. This method's gaps are mostly too small, by up to about 0.3 eV in cubic III–V compounds, 0.5 in cubic II–VI ones and 0.9 in ZnO, so it can close a narrow gap that is really open. On this polar face the layers' polarisation gives them fields. The barriers are the steps at the interfaces, without those. An alloy's small cell can split its top valence bands without any strain, which lifts its valence edge. The small cell also mixes the valleys, so the conduction edge can lie 0.3 eV above the cell's lowest level, and is then uncertain by about 0.1. The line-up is the mean over two cuts of the alloy's cell, of which the first is shown.", "definition": "A barrier is the step in energy that a carrier meets in passing from the first layer into the second, as the mean of the superlattice's two interfaces. For electrons it is the second layer's conduction edge less the first's, and for holes the first layer's valence edge less the second's.", "barriers_eV": {"HSE06": {"electrons": 0.275, "holes": 0.148}, "HSE06 with spin–orbit coupling": {"electrons": 0.275, "holes": 0.141}}, "alignment_as_calculated": "of type I, with both carriers in the first layer, though its smaller barrier is near enough to zero for the method's error to change the type", "fields_along_0001_in_the_superlattices_layers_MV_per_cm": [-1.2, 0.7], "first_layer": {"material": "In0.125Al0.125Ga0.75N", "cell": "one special quasirandom structure of 32 atoms", "unstrained_a_by_Vegards_law_A": 3.217, "mean_strain_in_plane_percent": -1.24, "strain_along_growth_axis_percent": 0.77, "mean_tensile_stress_in_plane_GPa": -5.5, "mean_bond_lengths_A": {"Al–N": 1.896, "Ga–N": 1.945, "In–N": 2.088}, "band_gap_eV": {"HSE06": 2.934, "HSE06 with spin–orbit coupling": 2.94}, "HSE06_valleys_above_conduction_edge_eV": {"Γ": [0.0], "U": [2.17, 2.2, 2.19], "K": [3.0], "M": [3.28, 3.27, 3.32]}, "r2SCAN_splitting_of_top_two_valence_bands_by_strain_and_the_cells_low_symmetry_eV": 0.035, "structure_before_relaxing": {"cell_A": [[6.354, 0.0, 0.0], [-3.177, 5.503, 0.0], [0.0, 0.0, 10.521]], "symbols": ["In", "N", "Al", "N", "Ga", "N", "Ga", "N", "Al", "N", "Ga", "N", "Ga", "N", "Ga", "N", "Ga", "N", "Ga", "N", "Ga", "N", "In", "N", "Ga", "N", "Ga", "N", "Ga", "N", "Ga", "N"], "positions_A": [[-0.0, 1.834, 1.315], [-0.0, 1.834, 3.288], [1.588, 0.917, 3.945], [1.588, 0.917, 0.658], [-0.0, 1.834, 6.575], [-0.0, 1.834, 8.548], [1.588, 0.917, 9.206], [1.588, 0.917, 5.918], [-1.588, 4.586, 1.315], [-1.588, 4.586, 3.288], [-0.0, 3.668, 3.945], [-0.0, 3.668, 0.658], [-1.588, 4.586, 6.575], [-1.588, 4.586, 8.548], [-0.0, 3.668, 9.206], [-0.0, 3.668, 5.918], [3.177, 1.834, 1.315], [3.177, 1.834, 3.288], [4.766, 0.917, 3.945], [4.766, 0.917, 0.658], [3.177, 1.834, 6.575], [3.177, 1.834, 8.548], [4.766, 0.917, 9.206], [4.766, 0.917, 5.918], [1.588, 4.586, 1.315], [1.588, 4.586, 3.288], [3.177, 3.668, 3.945], [3.177, 3.668, 0.658], [1.588, 4.586, 6.575], [1.588, 4.586, 8.548], [3.177, 3.668, 9.206], [3.177, 3.668, 5.918]]}, "structure_after_relaxing": {"cell_A": [[6.354, 0.0, 0.0], [-3.177, 5.503, 0.0], [0.0, 0.0, 10.522]], "symbols": ["In", "N", "Al", "N", "Ga", "N", "Ga", "N", "Al", "N", "Ga", "N", "Ga", "N", "Ga", "N", "Ga", "N", "Ga", "N", "Ga", "N", "In", "N", "Ga", "N", "Ga", "N", "Ga", "N", "Ga", "N"], "positions_A": [[0.033, 1.853, 1.39], [0.032, 1.814, 3.501], [1.596, 0.894, 3.978], [1.682, 0.829, 0.603], [0.026, 1.835, 6.53], [0.101, 1.89, 8.482], [1.604, 0.917, 9.174], [1.601, 0.892, 5.864], [-1.578, 4.597, 1.295], [-1.588, 4.632, 3.228], [-0.02, 3.691, 3.982], [-0.034, 3.794, 0.608], [-1.594, 4.585, 6.575], [-1.597, 4.582, 8.53], [0.007, 3.68, 9.173], [-0.01, 3.682, 5.921], [3.153, 1.833, 1.361], [3.126, 1.814, 3.33], [4.742, 0.905, 3.99], [4.675, 0.871, 0.775], [3.158, 1.846, 6.537], [3.082, 1.902, 8.467], [4.757, 0.917, 9.2], [4.759, 0.91, 5.948], [1.577, 4.571, 1.349], [1.579, 4.574, 3.307], [3.188, 3.675, 3.928], [3.21, 3.686, 0.686], [1.599, 4.562, 6.55], [1.602, 4.472, 8.48], [3.175, 3.665, 9.213], [3.191, 3.674, 5.877]]}}, "second_layer": {"material": "Al0.0625Ga0.9375N", "cell": "one special quasirandom structure of 32 atoms", "unstrained_a_by_Vegards_law_A": 3.177, "mean_strain_in_plane_percent": 0.0, "strain_along_growth_axis_percent": 0.03, "mean_tensile_stress_in_plane_GPa": 0.1, "mean_bond_lengths_A": {"Al–N": 1.896, "Ga–N": 1.946}, "band_gap_eV": {"HSE06": 3.358, "HSE06 with spin–orbit coupling": 3.355}, "HSE06_valleys_above_conduction_edge_eV": {"Γ": [0.0], "U": [2.09, 2.09, 2.09], "K": [2.95], "M": [3.02, 3.02, 3.02]}, "r2SCAN_splitting_of_top_two_valence_bands_by_strain_and_the_cells_low_symmetry_eV": 0.005, "structure_before_relaxing": {"cell_A": [[6.354, 0.0, 0.0], [-3.177, 5.503, 0.0], [0.0, 0.0, 10.336]], "symbols": ["Al", "N", "Ga", "N", "Ga", "N", "Ga", "N", "Ga", "N", "Ga", "N", "Ga", "N", "Ga", "N", "Ga", "N", "Ga", "N", "Ga", "N", "Ga", "N", "Ga", "N", "Ga", "N", "Ga", "N", "Ga", "N"], "positions_A": [[-0.0, 1.834, 1.292], [-0.0, 1.834, 3.23], [1.588, 0.917, 3.876], [1.588, 0.917, 0.646], [-0.0, 1.834, 6.46], [-0.0, 1.834, 8.398], [1.588, 0.917, 9.044], [1.588, 0.917, 5.814], [-1.588, 4.586, 1.292], [-1.588, 4.586, 3.23], [-0.0, 3.668, 3.876], [-0.0, 3.668, 0.646], [-1.588, 4.586, 6.46], [-1.588, 4.586, 8.398], [-0.0, 3.668, 9.044], [-0.0, 3.668, 5.814], [3.177, 1.834, 1.292], [3.177, 1.834, 3.23], [4.766, 0.917, 3.876], [4.766, 0.917, 0.646], [3.177, 1.834, 6.46], [3.177, 1.834, 8.398], [4.766, 0.917, 9.044], [4.766, 0.917, 5.814], [1.588, 4.586, 1.292], [1.588, 4.586, 3.23], [3.177, 3.668, 3.876], [3.177, 3.668, 0.646], [1.588, 4.586, 6.46], [1.588, 4.586, 8.398], [3.177, 3.668, 9.044], [3.177, 3.668, 5.814]]}, "structure_after_relaxing": {"cell_A": [[6.354, 0.0, 0.0], [-3.177, 5.503, 0.0], [0.0, 0.0, 10.339]], "symbols": ["Al", "N", "Ga", "N", "Ga", "N", "Ga", "N", "Ga", "N", "Ga", "N", "Ga", "N", "Ga", "N", "Ga", "N", "Ga", "N", "Ga", "N", "Ga", "N", "Ga", "N", "Ga", "N", "Ga", "N", "Ga", "N"], "positions_A": [[-0.0, 1.834, 1.284], [-0.0, 1.834, 3.18], [1.582, 0.921, 3.863], [1.553, 0.937, 0.67], [0.0, 1.834, 6.458], [-0.0, 1.834, 8.405], [1.586, 0.919, 9.052], [1.586, 0.918, 5.815], [-1.587, 4.586, 1.287], [-1.588, 4.586, 3.236], [-0.0, 3.661, 3.863], [0.0, 3.628, 0.67], [-1.587, 4.587, 6.457], [-1.586, 4.587, 8.411], [-0.0, 3.666, 9.052], [0.0, 3.666, 5.815], [3.177, 1.833, 1.287], [3.177, 1.834, 3.236], [4.772, 0.921, 3.863], [4.801, 0.937, 0.67], [3.177, 1.832, 6.457], [3.177, 1.831, 8.411], [4.768, 0.919, 9.052], [4.768, 0.918, 5.815], [1.587, 4.586, 1.287], [1.588, 4.586, 3.236], [3.177, 3.668, 3.873], [3.177, 3.668, 0.649], [1.587, 4.587, 6.457], [1.586, 4.587, 8.411], [3.177, 3.668, 9.042], [3.177, 3.668, 5.824]]}}, "superlattice_before_relaxing": {"cell_A": [[6.354, 0.0, 0.0], [-3.177, 5.503, 0.0], [0.0, 0.0, 31.292]], "symbols": ["In", "N", "Al", "N", "Ga", "N", "Ga", "N", "Al", "N", "Ga", "N", "Ga", "N", "Ga", "N", "Ga", "N", "Ga", "N", "Ga", "N", "In", "N", "Ga", "N", "Ga", "N", "Ga", "N", "Ga", "N", "In", "N", "Al", "N", "Al", "N", "Ga", "N", "Ga", "N", "Ga", "N", "Ga", "N", "Ga", "N", "Al", "N", "Ga", "N", "Ga", "N", "Ga", "N", "Ga", "N", "Ga", "N", "Ga", "N", "Ga", "N", "Ga", "N", "Ga", "N", "Ga", "N", "Ga", "N", "Ga", "N", "Ga", "N", "Ga", "N", "Ga", "N", "Al", "N", "Ga", "N", "Ga", "N", "Ga", "N", "Ga", "N", "Ga", "N", "Ga", "N", "Ga", "N"], "positions_A": [[0.033, 1.853, 1.39], [0.032, 1.814, 3.501], [1.596, 0.894, 3.978], [1.682, 0.829, 0.603], [0.026, 1.835, 6.53], [0.101, 1.89, 8.482], [1.604, 0.917, 9.174], [1.601, 0.892, 5.864], [-1.578, 4.597, 1.295], [-1.588, 4.632, 3.228], [-0.02, 3.691, 3.982], [-0.034, 3.794, 0.608], [-1.594, 4.585, 6.575], [-1.597, 4.582, 8.53], [0.007, 3.68, 9.173], [-0.01, 3.682, 5.921], [3.153, 1.833, 1.361], [3.126, 1.814, 3.33], [4.742, 0.905, 3.99], [4.675, 0.871, 0.775], [3.158, 1.846, 6.537], [3.082, 1.902, 8.467], [4.757, 0.917, 9.2], [4.759, 0.91, 5.948], [1.577, 4.571, 1.349], [1.579, 4.574, 3.307], [3.188, 3.675, 3.928], [3.21, 3.686, 0.686], [1.599, 4.562, 6.55], [1.602, 4.472, 8.48], [3.175, 3.665, 9.213], [3.191, 3.674, 5.877], [0.033, 1.853, 11.913], [0.032, 1.814, 14.024], [1.596, 0.894, 14.5], [1.682, 0.829, 11.125], [-1.578, 4.597, 11.818], [-1.588, 4.632, 13.75], [-0.02, 3.691, 14.505], [-0.034, 3.794, 11.13], [3.153, 1.833, 11.883], [3.126, 1.814, 13.852], [4.742, 0.905, 14.512], [4.675, 0.871, 11.298], [1.577, 4.571, 11.871], [1.579, 4.574, 13.83], [3.188, 3.675, 14.45], [3.21, 3.686, 11.208], [-0.0, 1.834, 17.067], [-0.0, 1.834, 18.964], [1.582, 0.921, 19.647], [1.553, 0.937, 16.454], [0.0, 1.834, 22.242], [-0.0, 1.834, 24.188], [1.586, 0.919, 24.836], [1.586, 0.918, 21.599], [-1.587, 4.586, 17.07], [-1.588, 4.586, 19.019], [-0.0, 3.661, 19.647], [-0.0, 3.628, 16.454], [-1.587, 4.587, 22.24], [-1.586, 4.587, 24.194], [-0.0, 3.666, 24.836], [-0.0, 3.666, 21.599], [3.177, 1.833, 17.07], [3.177, 1.834, 19.019], [4.772, 0.921, 19.647], [4.801, 0.937, 16.454], [3.177, 1.832, 22.24], [3.177, 1.831, 24.194], [4.768, 0.919, 24.836], [4.768, 0.918, 21.599], [1.587, 4.586, 17.07], [1.588, 4.586, 19.019], [3.177, 3.668, 19.656], [3.177, 3.668, 16.433], [1.587, 4.587, 22.24], [1.586, 4.587, 24.194], [3.177, 3.668, 24.825], [3.177, 3.668, 21.608], [-0.0, 1.834, 27.406], [-0.0, 1.834, 29.303], [1.582, 0.921, 29.986], [1.553, 0.937, 26.793], [-1.587, 4.586, 27.409], [-1.588, 4.586, 29.359], [-0.0, 3.661, 29.986], [-0.0, 3.628, 26.793], [3.177, 1.833, 27.409], [3.177, 1.834, 29.359], [4.772, 0.921, 29.986], [4.801, 0.937, 26.793], [1.587, 4.586, 27.409], [1.588, 4.586, 29.359], [3.177, 3.668, 29.995], [3.177, 3.668, 26.772]]}, "superlattice_after_relaxing": {"cell_A": [[6.354, 0.0, 0.0], [-3.177, 5.503, 0.0], [0.0, 0.0, 31.292]], "symbols": ["In", "N", "Al", "N", "Ga", "N", "Ga", "N", "Al", "N", "Ga", "N", "Ga", "N", "Ga", "N", "Ga", "N", "Ga", "N", "Ga", "N", "In", "N", "Ga", "N", "Ga", "N", "Ga", "N", "Ga", "N", "In", "N", "Al", "N", "Al", "N", "Ga", "N", "Ga", "N", "Ga", "N", "Ga", "N", "Ga", "N", "Al", "N", "Ga", "N", "Ga", "N", "Ga", "N", "Ga", "N", "Ga", "N", "Ga", "N", "Ga", "N", "Ga", "N", "Ga", "N", "Ga", "N", "Ga", "N", "Ga", "N", "Ga", "N", "Ga", "N", "Ga", "N", "Al", "N", "Ga", "N", "Ga", "N", "Ga", "N", "Ga", "N", "Ga", "N", "Ga", "N", "Ga", "N"], "positions_A": [[0.002, 1.837, 1.373], [0.034, 1.818, 3.489], [1.603, 0.903, 3.967], [1.675, 0.828, 0.641], [0.032, 1.842, 6.529], [0.105, 1.892, 8.485], [1.607, 0.918, 9.175], [1.607, 0.901, 5.858], [-1.579, 4.6, 1.324], [-1.583, 4.637, 3.243], [-0.009, 3.698, 3.97], [-0.04, 3.794, 0.65], [-1.59, 4.59, 6.565], [-1.594, 4.584, 8.526], [0.008, 3.683, 9.173], [-0.002, 3.686, 5.914], [3.171, 1.825, 1.335], [3.143, 1.813, 3.314], [4.75, 0.914, 3.997], [4.671, 0.871, 0.625], [3.162, 1.852, 6.536], [3.084, 1.905, 8.47], [4.76, 0.919, 9.199], [4.765, 0.916, 5.955], [1.578, 4.595, 1.323], [1.585, 4.595, 3.29], [3.189, 3.679, 3.914], [3.213, 3.691, 0.719], [1.604, 4.565, 6.548], [1.605, 4.473, 8.481], [3.178, 3.667, 9.214], [3.193, 3.678, 5.87], [0.036, 1.853, 11.91], [0.032, 1.811, 14.021], [1.591, 0.896, 14.513], [1.683, 0.825, 11.13], [-1.577, 4.596, 11.828], [-1.589, 4.629, 13.769], [-0.018, 3.683, 14.516], [-0.035, 3.796, 11.135], [3.154, 1.831, 11.887], [3.122, 1.809, 13.86], [4.742, 0.903, 14.506], [4.676, 0.87, 11.301], [1.577, 4.57, 11.873], [1.576, 4.57, 13.835], [3.182, 3.669, 14.46], [3.212, 3.686, 11.215], [0.003, 1.822, 17.035], [0.001, 1.827, 18.941], [1.578, 0.918, 19.644], [1.561, 0.917, 16.408], [-0.003, 1.831, 22.243], [-0.002, 1.833, 24.19], [1.583, 0.919, 24.843], [1.584, 0.916, 21.596], [-1.594, 4.584, 17.078], [-1.593, 4.581, 19.022], [-0.002, 3.651, 19.638], [-0.008, 3.635, 16.463], [-1.587, 4.584, 22.241], [-1.585, 4.587, 24.196], [-0.001, 3.664, 24.844], [-0.002, 3.661, 21.593], [3.168, 1.826, 17.063], [3.172, 1.831, 19.013], [4.772, 0.918, 19.635], [4.786, 0.925, 16.458], [3.176, 1.827, 22.242], [3.176, 1.828, 24.197], [4.768, 0.918, 24.846], [4.766, 0.916, 21.59], [1.587, 4.578, 17.073], [1.589, 4.578, 19.019], [3.174, 3.662, 19.662], [3.179, 3.665, 16.414], [1.583, 4.585, 22.239], [1.583, 4.588, 24.195], [3.175, 3.668, 24.824], [3.175, 3.665, 21.611], [0.0, 1.837, 27.429], [0.001, 1.839, 29.337], [1.597, 0.912, 29.995], [1.55, 0.94, 26.802], [-1.592, 4.585, 27.412], [-1.597, 4.584, 29.354], [-0.005, 3.684, 29.999], [-0.0, 3.627, 26.802], [3.174, 1.841, 27.416], [3.174, 1.849, 29.363], [4.756, 0.917, 29.985], [4.801, 0.939, 26.807], [1.59, 4.583, 27.419], [1.596, 4.582, 29.368], [3.181, 3.673, 30.035], [3.175, 3.67, 26.768]]}, "run_times": ["r²SCAN+rVV10 relaxation of a strained layer in VASP, 2 runs (32 atoms): 2,038 to 2,853 s each on 16 vCPUs (AMD EPYC).", "r²SCAN and HSE06 levels of a strained layer in VASP, 2 runs (32 atoms): 3,691 to 4,265 s each on 16 vCPUs (AMD EPYC).", "r²SCAN levels of a strained layer, without and with spin–orbit coupling, in VASP, 2 runs (32 atoms): 1,666 to 3,044 s each on 16 vCPUs (AMD EPYC, Intel Xeon).", "r²SCAN relaxation of the superlattice in VASP, 2 runs (96 atoms): 1,322 to 2,856 s each on 60 vCPUs (AMD EPYC, Intel Xeon)."]}